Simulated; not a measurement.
{"formula": "Zn6Ga5Al", "space_group": "C2/m", "property": "relaxed structure and formation energy", "method": {"name": "r²SCAN", "program": "dft", "known_error": "On alloys and other crystals with few anions or none in our tests, it missed measured formation enthalpies by 0.05 eV per atom and volumes by 1.5% on average. Its competing phases and elements may have used any of our builds. Put on one zero, their energies agreed within 0.13 meV per atom in nine of ten, but about one magnetic run in fifty ended in another state."}, "notes": ["A learned potential took the relaxation's first steps, and DFT finished it. No distortion of lower symmetry was looked for, except any that an order of spins or orbitals brings, so the crystal may be unstable against one.", "The hull is built from a list of measured and predicted phases of these elements, in the same method. Most of those were relaxed by a learned potential and then loosely by DFT, which in a few left the potential's cell as it was.", "The states at the Fermi level are averaged over about 0.1 eV.", "A label such as Zn1 counts that element's sites, in the structure's order.", "The formation energy is relative to hcp Zn, α-Ga and fcc Al.", "Our list of phases has no other structure of this formula, so none was compared."], "structure": {"cell": {"a": 5.274, "b": 9.002, "c": 8.276, "beta": 102.46}, "sites": [["Zn", "4i", 0.257, 0, 0.7515], ["Zn", "8j", 0.2472, 0.3362, 0.7499], ["Ga", "2a", 0, 0, 0], ["Ga", "4g", 0, 0.3299, 0], ["Ga", "4h", 0, 0.1665, 0.5], ["Al", "2d", 0, 0.5, 0.5]], "relaxed_in": "r²SCAN", "before_relaxation": {"source": "a calculated one from the Alexandria database", "space_group": "C2/m", "cell": {"a": 4.889, "b": 8.85, "c": 9.318, "beta": 99.07}, "sites": [["Zn", "4i", 0.2497, 0, 0.7484], ["Zn", "8j", 0.2448, 0.3353, 0.7483], ["Ga", "2a", 0, 0, 0], ["Ga", "4g", 0, 0.3325, 0], ["Ga", "4h", 0, 0.1668, 0.5], ["Al", "2d", 0, 0.5, 0.5]]}}, "values": {"formation_energy_eV_per_atom": 0.077, "energy_above_hull_meV_per_atom": 77, "cohesive_energy_eV_per_atom": 2.14, "band_gap_eV": 0.0, "states_at_fermi_level_per_eV_per_atom": 0.26, "unenhanced_sommerfeld_coefficient_mJ_per_K2_per_mol_of_atoms": 0.61, "density_g_per_cm3": 6.65, "volume_Å3_per_atom": 15.99, "magnetic_order": "none", "dimensions_of_bonding": 3, "is_polar": false, "nearest_neighbours_Å": {"Zn–Al": 2.64, "Zn–Ga": 2.65}, "neighbours": {"Zn1": "5 Ga (2 at 2.66, 2 at 2.68 and 1 at 2.70 Å), 1 Al at 2.67 Å and 6 Zn (2 at 2.98, 2 at 3.03 and 2 at 3.06 Å) [cuboctahedron]", "Zn2": "1 Al at 2.64 Å, 5 Ga (1 at 2.65, 3 at 2.67 and 1 at 2.69 Å) and 6 Zn at 2.95 to 3.06 Å [cuboctahedron]", "Ga1": "6 Zn (4 at 2.65 and 2 at 2.70 Å) and 6 Ga (2 at 2.97 and 4 at 3.05 Å) [cuboctahedron]", "Ga2": "6 Zn (2 at 2.66 and 4 at 2.67 Å) and 6 Ga at 2.97 to 3.06 Å [cuboctahedron]", "Ga3": "6 Zn (2 at 2.67, 2 at 2.68 and 2 at 2.69 Å), 3 Ga (1 at 3.00 and 2 at 3.04 Å) and 3 Al (1 at 3.00 and 2 at 3.03 Å) [cuboctahedron]", "Al": "6 Zn (4 at 2.64 and 2 at 2.67 Å) and 6 Ga (2 at 3.00 and 4 at 3.03 Å) [cuboctahedron]"}, "lowest_mixture_of_other_formulas": [{"formula": "Zn", "share_of_atoms": 0.5}, {"formula": "Ga", "share_of_atoms": 0.417}, {"formula": "Al", "share_of_atoms": 0.083}], "energy_above_that_mixture_meV_per_atom": 77}, "notes_on_the_results": {"notes": ["No lower state came from starting with parallel spins."]}, "run_times": {"relaxation_and_ground_state": ["The learned potential PET-MAD, first guess at the structure, which DFT may not use (12 atoms): 18 s on 4 vCPUs (AMD EPYC).", "r²SCAN single point, 2 runs (12 atoms): 13 s (48 k-points, spin-polarised) and 24 s (196 k-points, light settings) on 4 vCPUs.", "r²SCAN single point, 3 runs (12 atoms): from 9 s (196 k-points, spin-polarised, light settings) to 17 s (512 k-points) on 16 vCPUs, summing to 41 s.", "r²SCAN relaxation, 2 runs (12 atoms): 16 s (245 k-points, 9 steps) and 26 s (512 k-points, 10 steps) on 16 vCPUs (AMD EPYC).", "r²SCAN single point with band energies (12 atoms, 288 k-points, bands at 304 k-points): 16 s on 16 vCPUs (AMD EPYC).", "Together these used 30 vCPU-minutes."]}}